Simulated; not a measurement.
{"material": "amorphous Si₆₃Al₃₇ oxynitride with 24% N", "nominal_atomic_percent": {"Al": 14.12, "N": 14.84, "O": 47.0, "Si": 24.04}, "how_its_cells_were_made": "The learned potential PET-MAD-S 1.6 cooled 6 melts of about 101 atoms (starting temperature 3500 to 4300 K) at 78 to 96 K/ps, with its pressure corrected to DFT's, to 45% of their starting temperature, and then to 300 K in a few ps. VASP, in r²SCAN+rVV10 without spin, then relaxed each glass's atoms and volume at 0 K. Springs kept the hot anions from pairing. So fast a quench leaves more disorder than a real glass has, and the composition may really crystallise or unmix.", "cell": "Number 4 of 6. One cell's values scatter about the glass's.", "atoms_in_the_cell": {"Al": 15, "N": 15, "O": 48, "Si": 24}, "structure": {"method": "A learned potential's quench, last relaxed in r²SCAN+rVV10 by our DFT code.", "cubic_cell_side_angstrom": 10.984, "positions_angstrom": {"Al": [[1.83, 5.35, 0.08], [1.64, 2.16, 1.24], [8.71, 8.61, 5.75], [0.13, 0.51, 3.56], [5.47, 2.11, 6.94], [0.39, 4.64, 7.1], [10.01, 7.4, 8.28], [9.69, 3.08, 4.84], [10.61, 9.5, 9.69], [2.74, 6.21, 5.08], [5.39, 4.62, 3.26], [1.48, 10.23, 1.46], [3.59, 0.87, 4.82], [3.03, 3.9, 6.75], [5.99, 7.25, 2.16]], "N": [[5.03, 0.55, 6.0], [7.53, 8.0, 1.54], [2.04, 7.56, 4.08], [9.67, 1.25, 4.41], [4.49, 7.71, 2.99], [5.51, 8.66, 5.49], [2.17, 3.21, 2.66], [8.47, 7.91, 7.41], [0.22, 8.8, 8.17], [8.43, 4.46, 4.57], [4.59, 4.52, 1.6], [8.48, 7.58, 4.18], [1.59, 3.51, 10.93], [6.61, 5.88, 5.59], [6.43, 9.86, 7.9]], "O": [[2.92, 2.71, 5.4], [8.77, 1.6, 8.0], [3.66, 5.08, 3.92], [2.38, 5.98, 1.88], [2.48, 8.75, 1.59], [4.39, 1.35, 3.34], [1.68, 9.69, 5.98], [4.63, 3.58, 7.16], [0.89, 9.88, 3.31], [7.07, 1.11, 4.08], [10.11, 7.89, 1.97], [5.84, 3.49, 4.47], [4.78, 1.92, 10.91], [10.23, 9.4, 5.63], [7.13, 8.14, 9.83], [4.39, 10.66, 9.63], [9.72, 7.94, 10.17], [5.75, 4.63, 9.95], [8.78, 10.01, 3.14], [3.39, 5.71, 10.4], [2.67, 1.65, 9.23], [3.99, 6.48, 6.2], [7.97, 5.68, 10.82], [8.17, 4.16, 8.76], [0.07, 0.37, 7.3], [6.69, 5.82, 2.99], [0.03, 2.28, 9.12], [0.53, 0.87, 1.84], [0.44, 9.31, 0.28], [7.69, 10.2, 5.55], [1.8, 5.1, 6.06], [5.85, 7.24, 7.8], [0.57, 6.49, 0.15], [5.96, 1.5, 8.45], [6.51, 1.28, 1.73], [6.83, 0.25, 10.4], [1.73, 3.75, 8.03], [2.58, 0.58, 0.59], [3.38, 9.95, 4.23], [5.74, 10.09, 3.15], [7.22, 3.06, 6.59], [1.69, 1.09, 4.28], [9.87, 3.56, 6.71], [7.37, 2.91, 10.93], [9.87, 0.03, 9.71], [0.38, 3.46, 4.61], [5.68, 6.69, 0.47], [10.66, 5.86, 8.01]], "Si": [[2.83, 7.53, 2.54], [7.8, 6.05, 4.31], [10.73, 7.78, 0.49], [0.27, 9.78, 6.83], [6.04, 10.18, 6.25], [1.54, 2.82, 9.39], [1.86, 9.2, 4.46], [7.05, 8.26, 8.22], [5.85, 0.76, 3.08], [3.1, 4.57, 2.44], [10.2, 1.02, 8.52], [7.31, 7.17, 0.08], [1.75, 2.74, 4.24], [5.93, 0.01, 9.05], [8.55, 3.12, 7.6], [6.39, 1.62, 0.18], [7.33, 4.32, 10.13], [6.93, 4.19, 5.41], [8.37, 0.18, 4.29], [5.48, 7.03, 6.25], [8.72, 8.41, 2.69], [4.79, 9.06, 3.97], [4.78, 5.3, 0.07], [3.63, 0.92, 10.33]]}}, "density": {"method": "The volume that VASP's r²SCAN+rVV10 gave after the learned potential's quench.", "known_error": "It was 4% from the measured density (root mean square) in 45 oxide glasses and dense films.", "g_per_cm3": 2.58}, "thermal_conductivity": {"method": "Calculated by the harmonic theory of Allen and Feldman, in r²SCAN+rVV10 without spin, by our plane-wave PAW DFT code. That relaxed the cell's atoms again at its volume, to 0.003 eV/Å, and found its force constants by perturbation theory, at 500 eV and Γ. They were interpolated to 4×4×4 wavevectors, with the long-ranged forces of the Born charges. A mode's diffusivity sums its couplings to the others by the heat flux, and we gave that sum's delta function a Gaussian's standard deviation of 1.6 meV, which is four spacings of the lower half of the modes. The modes have Bose–Einstein statistics, and the structure is frozen at every temperature. Anharmonicity, the long free paths of sound waves, any electrons' heat and a film's interfaces are left out.", "known_error": "It usually reads low, and it failed its check on films. For about 55 bulk oxide glasses at room temperature, it gave a median 0.8 of the measured value, and 0.65 to 1.1 for eight in ten. About a quarter of those were measured as diffusivities, which we multiplied by our own heat capacities. For 19 oxide and nitride films the median was 0.8 too, but that range was 0.5 to 1.6, and it predicted the changes between one laboratory's films no better than assuming none. In–Zn and In–Ga–Zn oxides read 0.45 to 0.75, and no oxide of Hf or Zr could be checked. Other temperatures are nearly unchecked, and the cold values can be much lower still, as Si₃N₄'s was at 100 K.", "at_300_k_w_per_m_k": 1.0, "along_x_y_and_z_at_300_k_w_per_m_k": [0.949, 1.05, 1.01], "by_temperature_w_per_m_k": {"100 K": 0.432, "150 K": 0.646, "200 K": 0.802, "250 K": 0.916, "300 K": 1.0, "400 K": 1.12, "500 K": 1.19, "600 K": 1.24}}, "dielectric_response": {"method": "Perturbation theory in r²SCAN+rVV10 by our DFT code, on a shifted 2×2×2 mesh, with the ions' part from the harmonic modes at Γ. One soft mode can dominate that part in a cell.", "known_error": "These weren't themselves checked against measurements. In 356 oxide cells both constants were a median 2% above those of a method in VASP, whose static constant erred by about 25% against measured oxides. That one was 1.6 to 1.8 times too high for five of nine films with much La or Zr, and only 0.4 to 0.6 of the four highest measured constants, those of Nb₂O₅, SrTa₂O₆, LaLuO₃ and a bismuth borate.", "electronic_dielectric_constant": 2.67, "static_dielectric_constant": 5.62, "mean_born_charges_e": {"Al": 2.67, "N": -2.06, "O": -1.75, "Si": 3.13}}, "run_times": ["r²SCAN+rVV10 relaxation, perturbation theory with a field and Allen–Feldman sums in our DFT code (102 atoms): 345 s on 16 vCPUs (AMD EPYC)."]}